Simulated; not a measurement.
{"series": "recombinative desorption, as the face changes (reaction: H* + H* → H₂(g); crystal: diamond; cover of the other sites: H)", "what_changes": "the face", "about": "These values are gathered from the members' own records, and the series may have further members that aren't given here. A pair of members is compared in the methods that have both. The methods disagree on it if two put it in opposite orders, each by more than any stated margin, and it's otherwise too close to tell if one is within that margin. Signs are counted likewise. A percentage is null where the mean size is within the margin. Agreement between methods doesn't show that they're right.", "quantities": [{"quantity": "the barrier from the lowest earlier minimum on the surface to the saddle, in eV", "methods_and_checks": [{"for": ["(001)-2×1, at the two atoms of one dimer (C–H and C–H)"], "about": "Plane-wave PAW DFT on slabs in the DFT code, with no zero-point terms. A learned potential proposed the structures, r²SCAN+rVV10 converged them, and any other method is a single point on those. This sort of step missed our check against measurements. Against 6 measured barriers to the desorption of H₂ from Si, Ge and diamond, and of HCl and HBr from Ge, with zero-point terms added and the lowest of our mechanisms for each, r²SCAN+rVV10 was off by 0.33 eV on average (15% of their mean size), and too high in 4. On the same structures the error was 0.34 eV (15%) in HSE06-D3(BJ), 0.43 eV (19%) in rev-vdW-DF2, 0.49 eV (21%) in RPBE. Of 8 differences over 0.3 eV between those cases, r²SCAN+rVV10 had the right sign in 8, and was off by 0.63 eV (39%) on average. Most of the references rest on desorption peaks with an assumed prefactor, and are uncertain by about 15%. The largest misses, on diamond, are each for one mechanism. RPBE has no dispersion term, so can put a state that dispersion binds, as it does a large adsorbed molecule, far too high. The methods' agreement is therefore also counted without it. A value “on a cluster” is a hybrid's on the slab, corrected to the named method on a cluster that is cut from it, and so isn't independent of that hybrid's."}, {"for": ["(110), at two bonded surface atoms (C–H and C–H)"], "about": "Plane-wave PAW DFT on slabs in the DFT code, with no zero-point terms. A learned potential proposed the structures, r²SCAN+rVV10 converged them, and any other method is a single point on those. This sort of step missed our check against measurements. Against 6 measured barriers to the desorption of H₂ from Si, Ge and diamond, and of HCl and HBr from Ge, with zero-point terms added and the lowest of our mechanisms for each, r²SCAN+rVV10 was off by 0.33 eV on average (15% of their mean size), and too high in 4. On the same structures the error was 0.34 eV (15%) in HSE06-D3(BJ), 0.43 eV (19%) in rev-vdW-DF2, 0.49 eV (21%) in RPBE. Of 8 differences over 0.3 eV between those cases, r²SCAN+rVV10 had the right sign in 8, and was off by 0.63 eV (39%) on average. Most of the references rest on desorption peaks with an assumed prefactor, and are uncertain by about 15%. The largest misses, on diamond, are each for one mechanism. RPBE has no dispersion term, so can put a state that dispersion binds, as it does a large adsorbed molecule, far too high. The methods' agreement is therefore also counted without it."}], "members": [{"member": "(001)-2×1, at the two atoms of one dimer (C–H and C–H)", "note": "Its own record lists a doubt. Its saddle is very loose, or another motion's. The program warned of one of its states in rev-vdW-DF2, RPBE and ωB97M-V.", "r²SCAN+rVV10": 4.51, "HSE06-D3(BJ)": 4.7, "rev-vdW-DF2": 4.67, "RPBE": 4.5, "ωB97M-V": 5.04}, {"member": "(110), at two bonded surface atoms (C–H and C–H)", "note": "Its own record lists a doubt. Its saddle is very loose, or another motion's. The program warned of one of its states in rev-vdW-DF2 and RPBE.", "r²SCAN+rVV10": 4.09, "HSE06-D3(BJ)": 4.24, "rev-vdW-DF2": 4.17, "RPBE": 4.07}], "agreement": {"margin": 0.03, "all methods but RPBE": {"on_each_member's_sign": {"agree": 2, "disagree": 0}, "on_each_pair's_order": {"agree": 1, "disagree": 0}}, "all methods": {"on_each_member's_sign": {"agree": 2, "disagree": 0}, "on_each_pair's_order": {"agree": 1, "disagree": 0}}, "HSE06-D3(BJ) against r²SCAN+rVV10": {"on_each_member's_sign": {"agree": 2, "disagree": 0}, "on_each_pair's_order": {"agree": 1, "disagree": 0}, "mean_difference": 0.17, "mean_absolute_difference_as_percent_of_the_mean_size": 4.0, "mean_absolute_difference_in_changes_between_members_as_percent_of_their_mean_size": 9.5}, "rev-vdW-DF2 against r²SCAN+rVV10": {"on_each_member's_sign": {"agree": 2, "disagree": 0}, "on_each_pair's_order": {"agree": 1, "disagree": 0}, "mean_difference": 0.12, "mean_absolute_difference_as_percent_of_the_mean_size": 2.8, "mean_absolute_difference_in_changes_between_members_as_percent_of_their_mean_size": 19.0}, "RPBE against r²SCAN+rVV10": {"on_each_member's_sign": {"agree": 2, "disagree": 0}, "on_each_pair's_order": {"agree": 1, "disagree": 0}, "mean_difference": -0.015, "mean_absolute_difference_as_percent_of_the_mean_size": 0.3, "mean_absolute_difference_in_changes_between_members_as_percent_of_their_mean_size": 2.4}}}, {"quantity": "the largest rise on the whole way from the reactants to the products, any desorption included, in eV", "methods_and_checks": [{"for": ["(001)-2×1, at the two atoms of one dimer (C–H and C–H)"], "about": "Plane-wave PAW DFT on slabs in the DFT code, with no zero-point terms. A learned potential proposed the structures, r²SCAN+rVV10 converged them, and any other method is a single point on those. This sort of step missed our check against measurements. Against 6 measured barriers to the desorption of H₂ from Si, Ge and diamond, and of HCl and HBr from Ge, with zero-point terms added and the lowest of our mechanisms for each, r²SCAN+rVV10 was off by 0.33 eV on average (15% of their mean size), and too high in 4. On the same structures the error was 0.34 eV (15%) in HSE06-D3(BJ), 0.43 eV (19%) in rev-vdW-DF2, 0.49 eV (21%) in RPBE. Of 8 differences over 0.3 eV between those cases, r²SCAN+rVV10 had the right sign in 8, and was off by 0.63 eV (39%) on average. Most of the references rest on desorption peaks with an assumed prefactor, and are uncertain by about 15%. The largest misses, on diamond, are each for one mechanism. RPBE has no dispersion term, so can put a state that dispersion binds, as it does a large adsorbed molecule, far too high. The methods' agreement is therefore also counted without it. A value “on a cluster” is a hybrid's on the slab, corrected to the named method on a cluster that is cut from it, and so isn't independent of that hybrid's."}, {"for": ["(110), at two bonded surface atoms (C–H and C–H)"], "about": "Plane-wave PAW DFT on slabs in the DFT code, with no zero-point terms. A learned potential proposed the structures, r²SCAN+rVV10 converged them, and any other method is a single point on those. This sort of step missed our check against measurements. Against 6 measured barriers to the desorption of H₂ from Si, Ge and diamond, and of HCl and HBr from Ge, with zero-point terms added and the lowest of our mechanisms for each, r²SCAN+rVV10 was off by 0.33 eV on average (15% of their mean size), and too high in 4. On the same structures the error was 0.34 eV (15%) in HSE06-D3(BJ), 0.43 eV (19%) in rev-vdW-DF2, 0.49 eV (21%) in RPBE. Of 8 differences over 0.3 eV between those cases, r²SCAN+rVV10 had the right sign in 8, and was off by 0.63 eV (39%) on average. Most of the references rest on desorption peaks with an assumed prefactor, and are uncertain by about 15%. The largest misses, on diamond, are each for one mechanism. RPBE has no dispersion term, so can put a state that dispersion binds, as it does a large adsorbed molecule, far too high. The methods' agreement is therefore also counted without it."}], "members": [{"member": "(001)-2×1, at the two atoms of one dimer (C–H and C–H)", "note": "Its own record lists a doubt. Its saddle is very loose, or another motion's. The program warned of one of its states in rev-vdW-DF2, RPBE and ωB97M-V.", "r²SCAN+rVV10": 4.51, "HSE06-D3(BJ)": 4.7, "rev-vdW-DF2": 4.67, "RPBE": 4.5, "ωB97M-V": 5.04}, {"member": "(110), at two bonded surface atoms (C–H and C–H)", "note": "Its own record lists a doubt. Its saddle is very loose, or another motion's. The program warned of one of its states in rev-vdW-DF2 and RPBE.", "r²SCAN+rVV10": 4.09, "HSE06-D3(BJ)": 4.24, "rev-vdW-DF2": 4.17, "RPBE": 4.07}], "agreement": {"margin": 0.03, "all methods but RPBE": {"on_each_member's_sign": {"agree": 2, "disagree": 0}, "on_each_pair's_order": {"agree": 1, "disagree": 0}}, "all methods": {"on_each_member's_sign": {"agree": 2, "disagree": 0}, "on_each_pair's_order": {"agree": 1, "disagree": 0}}, "HSE06-D3(BJ) against r²SCAN+rVV10": {"on_each_member's_sign": {"agree": 2, "disagree": 0}, "on_each_pair's_order": {"agree": 1, "disagree": 0}, "mean_difference": 0.17, "mean_absolute_difference_as_percent_of_the_mean_size": 4.0, "mean_absolute_difference_in_changes_between_members_as_percent_of_their_mean_size": 9.5}, "rev-vdW-DF2 against r²SCAN+rVV10": {"on_each_member's_sign": {"agree": 2, "disagree": 0}, "on_each_pair's_order": {"agree": 1, "disagree": 0}, "mean_difference": 0.12, "mean_absolute_difference_as_percent_of_the_mean_size": 2.8, "mean_absolute_difference_in_changes_between_members_as_percent_of_their_mean_size": 19.0}, "RPBE against r²SCAN+rVV10": {"on_each_member's_sign": {"agree": 2, "disagree": 0}, "on_each_pair's_order": {"agree": 1, "disagree": 0}, "mean_difference": -0.015, "mean_absolute_difference_as_percent_of_the_mean_size": 0.3, "mean_absolute_difference_in_changes_between_members_as_percent_of_their_mean_size": 2.4}}}, {"quantity": "the reaction energy, in eV", "methods_and_checks": [{"for": ["(001)-2×1, at the two atoms of one dimer (C–H and C–H)"], "about": "Plane-wave PAW DFT on slabs in the DFT code, with no zero-point terms. A learned potential proposed the structures, r²SCAN+rVV10 converged them, and any other method is a single point on those. This sort of step missed our check against measurements. Against 6 measured barriers to the desorption of H₂ from Si, Ge and diamond, and of HCl and HBr from Ge, with zero-point terms added and the lowest of our mechanisms for each, r²SCAN+rVV10 was off by 0.33 eV on average (15% of their mean size), and too high in 4. On the same structures the error was 0.34 eV (15%) in HSE06-D3(BJ), 0.43 eV (19%) in rev-vdW-DF2, 0.49 eV (21%) in RPBE. Of 8 differences over 0.3 eV between those cases, r²SCAN+rVV10 had the right sign in 8, and was off by 0.63 eV (39%) on average. Most of the references rest on desorption peaks with an assumed prefactor, and are uncertain by about 15%. The largest misses, on diamond, are each for one mechanism. RPBE has no dispersion term, so can put a state that dispersion binds, as it does a large adsorbed molecule, far too high. The methods' agreement is therefore also counted without it. A value “on a cluster” is a hybrid's on the slab, corrected to the named method on a cluster that is cut from it, and so isn't independent of that hybrid's."}, {"for": ["(110), at two bonded surface atoms (C–H and C–H)"], "about": "Plane-wave PAW DFT on slabs in the DFT code, with no zero-point terms. A learned potential proposed the structures, r²SCAN+rVV10 converged them, and any other method is a single point on those. This sort of step missed our check against measurements. Against 6 measured barriers to the desorption of H₂ from Si, Ge and diamond, and of HCl and HBr from Ge, with zero-point terms added and the lowest of our mechanisms for each, r²SCAN+rVV10 was off by 0.33 eV on average (15% of their mean size), and too high in 4. On the same structures the error was 0.34 eV (15%) in HSE06-D3(BJ), 0.43 eV (19%) in rev-vdW-DF2, 0.49 eV (21%) in RPBE. Of 8 differences over 0.3 eV between those cases, r²SCAN+rVV10 had the right sign in 8, and was off by 0.63 eV (39%) on average. Most of the references rest on desorption peaks with an assumed prefactor, and are uncertain by about 15%. The largest misses, on diamond, are each for one mechanism. RPBE has no dispersion term, so can put a state that dispersion binds, as it does a large adsorbed molecule, far too high. The methods' agreement is therefore also counted without it."}], "members": [{"member": "(001)-2×1, at the two atoms of one dimer (C–H and C–H)", "note": "Its own record lists a doubt.", "r²SCAN+rVV10": 3.82, "CCSD(T) on a cluster": 3.75, "HSE06-D3(BJ)": 3.98, "rev-vdW-DF2": 3.57, "RPBE": 3.36, "ωB97M-V": 3.94}, {"member": "(110), at two bonded surface atoms (C–H and C–H)", "note": "Its own record lists a doubt.", "r²SCAN+rVV10": 3.43, "HSE06-D3(BJ)": 3.68, "rev-vdW-DF2": 3.26, "RPBE": 3.02}], "agreement": {"margin": 0.03, "all methods but CCSD(T) on a cluster and RPBE": {"on_each_member's_sign": {"agree": 2, "disagree": 0}, "on_each_pair's_order": {"agree": 1, "disagree": 0}}, "all methods": {"on_each_member's_sign": {"agree": 2, "disagree": 0}, "on_each_pair's_order": {"agree": 1, "disagree": 0}}, "HSE06-D3(BJ) against r²SCAN+rVV10": {"on_each_member's_sign": {"agree": 2, "disagree": 0}, "on_each_pair's_order": {"agree": 1, "disagree": 0}, "mean_difference": 0.205, "mean_absolute_difference_as_percent_of_the_mean_size": 5.7, "mean_absolute_difference_in_changes_between_members_as_percent_of_their_mean_size": 23.1}, "rev-vdW-DF2 against r²SCAN+rVV10": {"on_each_member's_sign": {"agree": 2, "disagree": 0}, "on_each_pair's_order": {"agree": 1, "disagree": 0}, "mean_difference": -0.21, "mean_absolute_difference_as_percent_of_the_mean_size": 5.8, "mean_absolute_difference_in_changes_between_members_as_percent_of_their_mean_size": 20.5}, "RPBE against r²SCAN+rVV10": {"on_each_member's_sign": {"agree": 2, "disagree": 0}, "on_each_pair's_order": {"agree": 1, "disagree": 0}, "mean_difference": -0.435, "mean_absolute_difference_as_percent_of_the_mean_size": 12.0, "mean_absolute_difference_in_changes_between_members_as_percent_of_their_mean_size": 12.8}}}]}